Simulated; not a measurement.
{"formula": "CoFeO(PO4)", "space_group": "Pnma", "property": "electric field gradients and quadrupole couplings", "method": {"name": "r²SCAN+U (U = 2.3 eV on Co and 2.5 eV on Fe)", "program": "dft", "known_error": "In our tests on 74 crystals, none a known magnet or with a U, 83 quadrupole couplings lay typically 10% from the measured ones, but small ones can be far off, and in four salts with nearly degenerate d orbitals Fe's Mössbauer splittings were mostly 1.6 to 3 times too large."}, "notes": ["The gradients are for atoms at rest. Vzz is the tensor's principal value of largest size. A coupling is the size of eQVzz/h, for the isotope's tabulated quadrupole moment Q (Stone, IAEA, INDC(NDS)-0833, 2021). A site's number counts its element's sites in the structure's order.", "The gradients are those of the magnetic state, whose order, uneven filling of the orbitals or slight distortion can give a site a gradient or an asymmetry that the structure's symmetry forbids. Where it makes a site's atoms differ, the largest is given. An NQR line leaves out the hyperfine field of that order, which would split it.", "The remaining notes are on the crystal's structure and ground state.", "In our tests on oxides, the gap in r²SCAN with a U missed measured ones by 0.5 eV on average, and was about as often too wide as too narrow.", "r²SCAN+U can choose the wrong magnetic order, or give one to a crystal that really has none."], "caution": "The crystal's structure or ground state is in some doubt; see the notes after the results.", "structure": {"cell": {"a": 7.251, "b": 6.474, "c": 7.474}, "sites": [["Co", "4a", 0, 0, 0], ["Fe", "4c", 0.1486, 0.25, 0.2879], ["P", "4c", 0.3751, 0.25, 0.8625], ["O", "4c", 0.0489, 0.25, 0.5248], ["O", "4c", 0.201, 0.25, 0.9821], ["O", "4c", 0.4002, 0.25, 0.3527], ["O", "8d", 0.1299, 0.5587, 0.2398]], "relaxed_in": "r²SCAN+U (U = 2.3 eV on Co and 2.5 eV on Fe)", "starting_structure": "a measured one from the Crystallography Open Database"}, "values": {"sites": {"Co": {"Vzz_1e21_V_per_m2": -9.48, "asymmetry": 0.28, "Vzz_axis": "at 84° to its shortest bond (to O)", "isotope": "59Co", "quadrupole_coupling_size_MHz": 96.3, "highest_NQR_line_MHz": 20.5}, "Fe": {"Vzz_1e21_V_per_m2": -7.99, "asymmetry": 0.18}, "P": {"Vzz_1e21_V_per_m2": -1.15, "asymmetry": 0.28}, "O1": {"Vzz_1e21_V_per_m2": 9.78, "asymmetry": 0.04, "isotope": "17O", "quadrupole_coupling_size_MHz": 6.05, "highest_NQR_line_MHz": 1.82}, "O2": {"Vzz_1e21_V_per_m2": 8.38, "asymmetry": 0.26, "isotope": "17O", "quadrupole_coupling_size_MHz": 5.19, "highest_NQR_line_MHz": 1.54}, "O3": {"Vzz_1e21_V_per_m2": 2.06, "asymmetry": 0.58, "isotope": "17O", "quadrupole_coupling_size_MHz": 1.27, "highest_NQR_line_MHz": 0.362}, "O4": {"Vzz_1e21_V_per_m2": 9.47, "asymmetry": 0.59, "isotope": "17O", "quadrupole_coupling_size_MHz": 5.86, "highest_NQR_line_MHz": 1.66}}}, "ground_state": {"method": "r²SCAN+U", "program": "dft", "energy_above_hull_meV_per_atom": 0, "magnetic_order": "antiferromagnetic"}, "notes_on_the_results": {"notes": ["By Löwdin's projections, Co's d orbitals hold 7.22 electrons, and dxy + dx²−y² − (dxz + dyz)/2 − dz² is −0.33, with z along the axis of Vzz. These counts move charge from anions to cations, so they compare only between sites with like neighbours, and to about 0.03 electron. A positive imbalance makes Vzz more positive, but uneven p orbitals, which aren't counted, often outweigh it.", "The remaining notes are on the crystal's structure and ground state.", "The electrons with a U may settle in several states, and this is the lowest that a search found in this cell."]}, "run_times": {"this_property": ["r²SCAN+U single point with electric field gradients (32 atoms, 120 k-points, spin-polarised): 49 s on 16 vCPUs (AMD EPYC).", "r²SCAN+U single point (32 atoms, 120 k-points, spin-polarised): 65 s on 16 vCPUs (AMD EPYC).", "Together these used 30 vCPU-minutes."]}}